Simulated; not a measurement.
{"material": "amorphous SiO₂/largely crystalline HfO₂ with an oxide layer of Pr, at 10.9×10¹⁴ cations/cm²", "family": "thinner and thicker dipole layers between amorphous silica and largely crystalline hafnia", "design": {"dopant": "Pr", "codopant": null, "share": 50, "cations": 12}, "added_cations_1e14_per_cm2": {"Pr": 10.88}, "method": "Learned potentials made this structure. NEP89 quenched the two films, and PET-MAD relaxed them, and then, with every mass set to 25 u, melted the middle of the stack at 5000 K, held it at 3200 K for 4.5 ps, cooled it to 1400 K in 9 ps and then to 100 K, and relaxed it. r²SCAN in our DFT code at 500 eV (PAW, Γ point, dipole correction) then relaxed it for up to 12 steps, towards 0.12 eV/Å. Atoms tagged 0 stayed where the potentials put them, and those tagged 2 moved as one body. The undoped stacks' and crystalline oxides' values were calculated beforehand in our DFT code, with the same PAW files. A threshold shift is the vacuum step of a blank, which is the same stack with a layer of HfO₂, less this stack's. The learned potential is poor for open 4f shells, so it melted La in place of Pr, and only the DFT relaxation tells the two apart. There Pr is trivalent, with its 4f electrons held in the core, so their levels are left out of the gap. The blank's layer has as many cations as this one. What HSE06 adds to the blank is taken from a blank with eight. No cell was tested for whether bonds still join the silica to the hafnia.", "check_against_measurements": "At this dose the method failed its check. With La, Al and Y, mean shifts from the blank were 0.37 V off, where predicting no shift gives 0.29, though the three came out in the measured order. From the stack with no layer, which wasn't the check's zero, they were 0.20 V off. The measured values were interpolated or scaled from other doses, and the other elements and quantities are unchecked at this one. No measured shift was compared for Pr.", "limits": "There is no silicon channel, gate metal or fixed charge, and the layer was put at the interface by hand. The potentials have no explicit long-range electrostatics. PET-MAD's energies favour large dipoles more than r²SCAN's do, so it probably exaggerates differences between layers. The slab's free faces can set its gap. The melt's height is fixed by an assumed volume for each oxide, which the added thickness mostly repeats.", "note": "This is one small glass. Its step scatters from glass to glass by 0.6 to 1.2 V, depending on the layer, so only the mean of many is a prediction. A state's shares are as our DFT code divides it among the atoms, and another division would give other shares.", "caution": "Some of these results are doubtful; see the notes after them.", "zero_of_the_shifts": "The blank only adds HfO₂ to HfO₂, which should shift nothing, yet its vacuum step lies 0.41 ± 0.05 V from that of the stack with no layer, for an unknown cause. So the zero of these shifts is unsure by about that much, and those from the blank were mostly more negative than the measured ones.", "threshold_shift_of_all_cells_V": {"mean": -0.858, "standard_error": 0.08, "cells": 127, "mean_from_the_stack_with_no_layer": -0.445}, "r2SCAN": {"vacuum_step_hafnia_less_silica_eV": -0.556, "slab_gap_eV": 3.99, "highest_filled_state_shares": {"O": 0.93, "Si": 0.0, "Hf": 0.0, "Pr": 0.07}, "lowest_empty_state_shares": {"O": 0.4, "Si": 0.0, "Hf": 0.6, "Pr": 0.0}, "threshold_shift_V": -0.97, "largest_force_left_eV_per_angstrom": 0.082, "dopants": {"Pr": {"effective_coordination_number": 5.72, "oxygen_bond_angstrom": 2.424, "share_of_its_oxygens_on_Si": 0.33, "share_of_its_oxygens_on_Hf": 0.47}}, "Si_O_Si_bridges": 42, "oxygens_on_one_Si": 12, "O_O_bonds": 0}, "structure_from_the_learned_potentials": {"cell_angstrom": [10.5, 10.5, 31.0], "elements": "O O Si Si O O O O O Si O O O Si Si Si O O Si O Si O O Si O Si O Si O O O O O O O Si Si O Si O Si Si Si O O O Si Si O Si O O O O Si O O Si O O O O O O Si O O O O O Si O Hf O O O O Hf Hf Hf O O O O O Hf O Hf O Hf O O O O Hf Hf O O Hf O O O Hf Hf Hf O O O O Hf O O Hf O O Hf Hf O O O O O O O O Hf O Hf O O O O Hf O O O Hf Hf O Hf O O Hf O O Pr O Pr O O Pr Pr O O Pr O O O O Pr O O O O Pr O Pr Pr Pr O Pr Pr O O", "tags": "010111000101001111101011001110110110000000100001010000011011101101010011221212221111212121112222121211121222112221121122122111121112122122211212111111111111111111111111111111", "positions_angstrom": [[4.548, 9.423, 6.316], [9.642, 3.63, 9.419], [1.286, 8.733, 8.925], [0.947, 6.64, 10.592], [2.393, 9.458, 15.295], [4.5, 2.205, 11.628], [8.358, 1.677, 8.486], [8.595, 7.397, 7.779], [8.01, 4.345, 7.591], [5.924, 8.467, 11.15], [7.079, 8.586, 5.826], [2.444, 3.257, 10.298], [4.397, 6.359, 8.703], [4.321, 5.8, 7.206], [1.758, 0.085, 11.335], [4.731, 6.039, 16.212], [9.053, 8.204, 10.548], [8.576, 3.904, 11.751], [9.152, 4.73, 10.509], [0.946, 1.65, 8.468], [8.178, 7.426, 9.403], [2.76, 8.645, 8.237], [6.361, 1.344, 9.935], [4.067, 6.197, 10.264], [8.089, 6.135, 5.6], [7.242, 4.876, 6.246], [2.445, 10.085, 12.678], [5.6, 1.026, 11.369], [1.192, 9.434, 10.336], [6.336, 0.711, 5.344], [5.145, 9.95, 11.165], [4.654, 7.43, 11.114], [6.229, 2.314, 7.383], [0.566, 1.059, 11.821], [3.061, 4.148, 12.804], [0.662, 1.818, 6.857], [0.393, 9.435, 6.25], [3.767, 2.085, 8.318], [6.037, 2.273, 5.786], [2.039, 2.406, 6.281], [8.977, 3.139, 8.055], [6.831, 1.205, 8.384], [2.41, 1.959, 9.297], [0.237, 0.528, 5.951], [6.647, 10.227, 7.763], [4.456, 2.57, 5.645], [3.451, 2.866, 6.9], [2.858, 5.23, 14.026], [1.895, 8.942, 5.808], [3.64, 3.567, 11.4], [9.952, 2.892, 6.772], [6.951, 3.549, 5.274], [3.434, 4.455, 7.182], [9.718, 8.455, 5.657], [8.378, 7.651, 6.192], [4.583, 4.745, 10.78], [2.481, 6.241, 10.503], [3.227, 8.516, 6.663], [3.671, 6.925, 17.142], [0.085, 5.33, 10.967], [5.634, 7.201, 15.484], [3.613, 6.975, 6.336], [9.009, 6.762, 12.969], [6.728, 8.12, 9.755], [6.135, 9.835, 6.265], [8.191, 5.865, 9.88], [0.512, 7.299, 9.101], [1.323, 5.104, 14.566], [0.296, 9.447, 7.863], [5.799, 5.492, 6.64], [9.598, 8.02, 12.099], [2.777, 0.741, 10.251], [1.502, 0.074, 24.196], [5.337, 8.828, 23.717], [6.971, 5.391, 20.171], [0.134, 0.078, 25.669], [1.281, 7.106, 22.063], [9.339, 1.823, 25.297], [1.501, 7.074, 24.195], [9.339, 8.822, 25.299], [3.627, 1.463, 20.643], [6.604, 7.156, 22.084], [6.066, 0.065, 21.998], [8.796, 9.114, 20.605], [5.382, 7.077, 25.675], [7.692, 7.409, 20.324], [8.194, 0.073, 25.725], [5.343, 5.272, 21.49], [2.614, 1.824, 23.913], [7.961, 3.497, 20.245], [3.697, 10.098, 18.29], [1.203, 2.041, 19.963], [0.135, 7.077, 25.67], [8.194, 3.574, 25.724], [4.086, 8.822, 25.3], [6.751, 7.074, 24.201], [4.122, 6.844, 21.472], [0.087, 5.33, 23.712], [2.318, 0.084, 19.688], [7.862, 1.824, 23.913], [7.473, 9.569, 16.521], [8.932, 1.704, 20.316], [5.079, 3.521, 18.182], [1.502, 3.574, 24.196], [5.054, 8.726, 21.596], [8.193, 7.073, 25.726], [5.382, 0.076, 25.674], [7.863, 5.325, 23.912], [4.135, 3.629, 21.889], [5.34, 1.908, 21.577], [7.865, 8.823, 23.913], [5.383, 3.576, 25.675], [4.086, 5.323, 25.301], [9.0, 4.13, 18.567], [5.537, 2.202, 16.767], [4.087, 1.823, 25.302], [9.196, 5.894, 17.642], [1.117, 0.361, 17.991], [0.087, 8.828, 23.713], [5.336, 5.329, 23.718], [4.23, 4.849, 19.702], [0.134, 3.575, 25.668], [2.941, 3.575, 25.724], [6.544, 8.339, 12.62], [0.859, 0.084, 21.881], [10.46, 1.954, 21.544], [6.691, 3.489, 22.051], [6.751, 0.073, 24.202], [9.522, 6.684, 20.898], [9.398, 3.845, 21.612], [6.646, 1.083, 12.584], [2.942, 0.074, 25.724], [0.282, 5.327, 21.616], [0.087, 1.829, 23.711], [2.615, 8.824, 23.909], [1.005, 8.857, 19.732], [9.338, 5.324, 25.298], [6.75, 3.574, 24.201], [5.335, 1.829, 23.717], [2.767, 3.426, 20.386], [5.973, 8.452, 19.813], [2.941, 7.074, 25.723], [0.036, 8.698, 21.462], [2.614, 5.324, 23.911], [9.365, 9.386, 12.931], [7.173, 1.173, 15.499], [9.133, 2.106, 13.906], [9.502, 9.682, 17.933], [5.123, 10.255, 15.371], [3.174, 2.915, 18.279], [2.7, 7.012, 19.594], [9.713, 4.51, 13.814], [8.924, 5.762, 15.695], [0.503, 6.556, 17.75], [7.944, 7.942, 14.723], [10.062, 8.79, 15.733], [8.12, 7.412, 18.292], [3.337, 9.222, 20.834], [1.399, 1.926, 15.603], [8.798, 1.479, 11.75], [9.092, 1.249, 16.924], [3.038, 6.822, 13.785], [1.508, 5.054, 20.046], [5.674, 5.139, 17.167], [0.346, 2.491, 17.616], [1.387, 3.494, 22.089], [3.356, 0.978, 16.424], [5.513, 8.821, 17.463], [4.166, 8.875, 13.724], [0.675, 7.579, 11.892], [0.536, 0.23, 14.352], [1.445, 7.416, 15.773], [6.129, 2.615, 19.695], [3.934, 4.95, 15.249]]}, "structure_after_r2SCAN": {"cell_angstrom": [10.5, 10.5, 31.0], "elements": "O O Si Si O O O O O Si O O O Si Si Si O O Si O Si O O Si O Si O Si O O O O O O O Si Si O Si O Si Si Si O O O Si Si O Si O O O O Si O O Si O O O O O O Si O O O O O Si O Hf O O O O Hf Hf Hf O O O O O Hf O Hf O Hf O O O O Hf Hf O O Hf O O O Hf Hf Hf O O O O Hf O O Hf O O Hf Hf O O O O O O O O Hf O Hf O O O O Hf O O O Hf Hf O Hf O O Hf O O Pr O Pr O O Pr Pr O O Pr O O O O Pr O O O O Pr O Pr Pr Pr O Pr Pr O O", "tags": "010111000101001111101011001110110110000000100001010000011011101101010011221212221111212121112222121211121222112221121122122111121112122122211212111111111111111111111111111111", "positions_angstrom": [[4.548, 9.423, 6.316], [9.73, 3.668, 9.34], [1.286, 8.733, 8.925], [0.92, 6.628, 10.591], [2.316, 9.221, 15.094], [4.507, 2.14, 11.542], [8.358, 1.677, 8.486], [8.595, 7.397, 7.779], [8.01, 4.345, 7.591], [5.899, 8.402, 11.094], [7.079, 8.586, 5.826], [2.422, 3.24, 10.236], [4.397, 6.359, 8.703], [4.321, 5.8, 7.206], [1.731, 0.097, 11.314], [4.652, 5.797, 16.019], [9.017, 8.231, 10.482], [8.516, 3.787, 11.585], [9.154, 4.703, 10.45], [0.946, 1.65, 8.468], [8.154, 7.401, 9.381], [2.76, 8.645, 8.237], [6.402, 1.291, 9.939], [4.028, 6.149, 10.252], [8.089, 6.135, 5.6], [7.242, 4.876, 6.246], [2.453, 10.11, 12.628], [5.573, 0.935, 11.331], [1.184, 9.422, 10.33], [6.336, 0.711, 5.344], [5.116, 9.878, 11.074], [4.608, 7.383, 11.105], [6.229, 2.314, 7.383], [0.521, 1.06, 11.731], [2.987, 3.939, 12.726], [0.662, 1.818, 6.857], [0.393, 9.435, 6.25], [3.767, 2.085, 8.318], [6.037, 2.273, 5.786], [2.039, 2.406, 6.281], [8.977, 3.139, 8.055], [6.831, 1.205, 8.384], [2.4, 1.93, 9.276], [0.237, 0.528, 5.951], [6.647, 10.227, 7.763], [4.456, 2.57, 5.645], [3.451, 2.866, 6.9], [2.744, 5.009, 13.919], [1.895, 8.942, 5.808], [3.628, 3.486, 11.326], [9.952, 2.892, 6.772], [6.951, 3.549, 5.274], [3.434, 4.455, 7.182], [9.718, 8.455, 5.657], [8.378, 7.651, 6.192], [4.559, 4.7, 10.758], [2.447, 6.196, 10.494], [3.227, 8.516, 6.663], [3.595, 6.687, 16.946], [0.061, 5.31, 10.978], [5.506, 6.956, 15.243], [3.613, 6.975, 6.336], [8.944, 6.687, 12.81], [6.678, 8.046, 9.694], [6.135, 9.835, 6.265], [8.191, 5.845, 9.848], [0.512, 7.299, 9.101], [1.216, 4.911, 14.444], [0.296, 9.447, 7.863], [5.799, 5.492, 6.64], [9.525, 7.997, 12.045], [2.771, 0.71, 10.21], [1.426, -0.453, 23.692], [5.261, 8.301, 23.212], [6.912, 4.88, 19.67], [0.057, -0.449, 25.164], [1.186, 6.569, 21.543], [9.263, 1.297, 24.792], [1.425, 6.547, 23.69], [9.263, 8.295, 24.794], [3.532, 0.959, 20.234], [6.542, 6.638, 21.588], [5.994, -0.45, 21.505], [8.712, 8.618, 20.225], [5.306, 6.55, 25.17], [7.616, 6.938, 19.84], [8.118, -0.453, 25.22], [5.285, 4.786, 21.015], [2.538, 1.297, 23.408], [7.891, 2.981, 19.736], [3.698, 9.96, 17.838], [1.156, 1.557, 19.503], [0.058, 6.55, 25.165], [8.117, 3.048, 25.219], [4.01, 8.296, 24.796], [6.674, 6.547, 23.697], [4.054, 6.354, 21.066], [0.01, 4.803, 23.207], [2.237, -0.364, 19.168], [7.786, 1.297, 23.408], [7.375, 9.35, 16.267], [8.92, 1.183, 19.697], [5.045, 3.188, 17.758], [1.425, 3.047, 23.691], [4.951, 8.216, 21.102], [8.117, 6.546, 25.221], [5.306, -0.451, 25.169], [7.786, 4.798, 23.407], [4.095, 3.125, 21.428], [5.273, 1.39, 21.083], [7.788, 8.296, 23.408], [5.306, 3.049, 25.171], [4.01, 4.796, 24.797], [8.949, 3.667, 18.107], [5.501, 2.042, 16.233], [4.011, 1.296, 24.797], [9.197, 5.51, 17.348], [1.039, -0.044, 17.515], [0.011, 8.301, 23.208], [5.26, 4.802, 23.213], [4.13, 4.424, 19.29], [0.057, 3.048, 25.163], [2.865, 3.048, 25.219], [6.518, 8.262, 12.552], [0.796, -0.433, 21.39], [10.39, 1.434, 21.039], [6.639, 2.964, 21.548], [6.675, -0.454, 23.697], [9.472, 6.133, 20.246], [9.313, 3.286, 21.12], [6.612, 0.959, 12.546], [2.866, -0.453, 25.219], [0.171, 4.795, 21.104], [0.01, 1.302, 23.206], [2.539, 8.297, 23.404], [0.899, 8.399, 19.206], [9.262, 4.797, 24.793], [6.674, 3.048, 23.697], [5.259, 1.302, 23.213], [2.723, 2.93, 19.947], [5.92, 7.992, 19.354], [2.865, 6.547, 25.218], [-0.009, 8.192, 20.954], [2.538, 4.797, 23.406], [9.259, 9.373, 12.844], [7.107, 0.886, 15.059], [9.014, 2.023, 13.719], [9.342, 9.419, 17.656], [5.085, 9.992, 15.021], [3.161, 2.502, 17.857], [2.575, 6.483, 19.185], [9.653, 4.3, 13.632], [8.764, 5.434, 15.436], [0.542, 6.018, 17.412], [7.814, 7.619, 14.635], [9.956, 8.414, 15.565], [8.099, 7.066, 17.844], [3.275, 8.679, 20.219], [1.385, 1.845, 15.285], [8.765, 1.364, 11.609], [9.222, 0.851, 16.288], [2.938, 6.582, 13.634], [1.396, 4.481, 19.569], [5.636, 4.915, 16.934], [0.323, 2.168, 17.269], [1.303, 2.971, 21.61], [3.344, 0.796, 15.973], [5.373, 8.605, 17.114], [4.021, 8.644, 13.498], [0.622, 7.589, 11.867], [0.327, 0.02, 14.405], [1.382, 7.18, 15.559], [6.054, 2.112, 19.192], [3.826, 4.698, 15.117]]}, "notes_on_the_results": {"known_limit": "Where our DFT code holds a lanthanide's 4f shell in the core, it uses pslibrary's PAW files with an added f projector. That projector was set by agreement with VASP, so a repeat in VASP isn't wholly independent. "}, "run_times": ["melt and quench of 2 cells with the learned potential PET-MAD, 64 runs (174 atoms): 2,315 to 6,805 s each on 4 vCPUs (AMD EPYC, Intel Xeon).", "r²SCAN relaxation in our DFT code, 128 runs (174 atoms): 188 to 1,014 s each on 16 vCPUs (AMD EPYC, Intel Xeon).", "HSE06 single point in our DFT code, 4 runs (174 atoms): 614 to 946 s each on 16 vCPUs (AMD EPYC, Intel Xeon)."]}